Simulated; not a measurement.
{"title": "Ga dissolved in ε-TaN", "series": ["Ga in conducting nitrides, between the sites", "Ga in conducting nitrides, on a metal's site", "Ga in conducting nitrides, on a non-metal's site", "Guests in ε-TaN, between the sites", "Guests in ε-TaN, on the N site", "Guests in ε-TaN, on the Ta site"], "method": "Plane-wave PAW DFT in our DFT code, in a neutral periodic cell of the ideal crystal, of fixed size, at 0 K, with no zero-point energy or spin–orbit coupling. The learned potentials PET-MAD-S 1.6 and PET-OMat-S 1.0 proposed starting structures, and give none of the values. r²SCAN relaxed them with quicker settings: a 2×2×2 k-mesh, a smearing of 0.2 eV, coarser grids, larger cores for a host's late metals, and plane waves that fade out around 390 eV. r²SCAN's energies are single points at those structures, on a 5×4×4 mesh (interpolated from a coarser one) with that cutoff at 510 eV and a search for lower electronic and magnetic states, and are extrapolated from a smearing of 0.1 eV to none. PBEsol, RPBE and optB86b-vdW gave single points on the coarse mesh, with spin only where r²SCAN has moments and with those structures stretched to each one's own lattice, and take r²SCAN's correction for the mesh. Tantalum has 13 valence electrons.", "definitions": "A solution energy is that of putting one guest atom in the crystal, and is positive where that costs energy. The guest comes from orthorhombic (α) Ga. A removed host atom goes to a reservoir at either of two limits. Each is where the host meets that pure element (body-centred cubic Ta; N₂ gas) or, if that comes first, where the other element's vacancies cost nothing. Each method has its own limits, which are named as in r²SCAN. These are outer bounds, which ignore antisites, the host's other compounds and any that the guest would form. A relaxation volume is by how much the defect would swell the crystal at a fixed shape (which the bulk modulus also assumes), from the cell's pressure. The strain energy is roughly what that swelling would take off the solution energy, and hasn't been taken off. A route's highest saddle includes the making of any vacancy, and so is its activation energy in equilibrium, along its easiest direction. Routes and sites that aren't listed aren't compared, and may be lower.", "known_errors": "These solution energies haven't been checked against measurements. Interstitials' barriers in compounds haven't been checked against measurements. In compounds, activation energies were on average 51% off the measured ones, and 9 of 10 were too high. That misses our mark for the values. In tests, a final mesh 1.6 times as dense moved 9 solution energies by 0.03 eV on average (0.9% of their size, and 0.06 eV at most). Cells of twice the size moved 15 solution energies by 0.05 eV on average (1.4% of their size, and 0.19 eV at most). VASP in our DFT code's place moved 9 solution energies by 0.01 eV on average (0.3% of their size, and 0.03 eV at most).", "doubts": ["Some of these results are doubtful; see the notes after them."], "host": {"name": "ε-TaN", "structure": "the hexagonal ε phase", "space_group": "P-62m (189)", "r²SCAN lattice constants, Å": [5.201, 5.201, 2.909], "r²SCAN bulk modulus, GPa": 324, "supercell": "270 sites, at least 14.55 Å from their images", "formation energy, eV per atom": {"r²SCAN": -1.35, "PBEsol": -1.34, "RPBE": -0.98, "optB86b-vdW": -1.34}, "r²SCAN mean Bader charges, e": {"Ta": 1.72, "N": -1.72}, "r²SCAN chemical potentials, in eV from the pure elements'": {"Ta-rich": {"Ta": 0.0, "N": -2.7}, "N-rich": {"Ta": -2.7, "N": 0.0}}}, "sites": {"on the Ta site": {"solution energy, eV": {"against pure Ta": {"r²SCAN": 3.28, "PBEsol": 3.09, "RPBE": 3.06, "optB86b-vdW": 3.14}, "Ta-rich": {"r²SCAN": 3.28, "PBEsol": 3.09, "RPBE": 3.06, "optB86b-vdW": 3.14}, "N-rich": {"r²SCAN": 0.58, "PBEsol": 0.4, "RPBE": 1.09, "optB86b-vdW": 0.46}}, "agreement": "r²SCAN, PBEsol, RPBE and optB86b-vdW put its value against pure Ta from 3.06 to 3.28 eV, a spread of 7% of r²SCAN's value.", "in r²SCAN": {"guest's nearest atoms' distances, Å": {"N": [2.0, 2.0, 2.0]}, "guest's Bader charge, e": 1.1, "guest's Bader volume, Å³": 11.0, "guest's moment, μB": 0.0, "relaxation volume, Å³": -0.8, "those distances in the perfect crystal, Å": {"N": [2.04, 2.04, 2.04]}, "guest's distance from the site, Å": 0.32, "largest move of a host atom, Å": 0.08, "strain energy of the fixed cell, eV": 0.0, "atoms around the guest (x y z from it, Å)": "N -0.99 -1.71 -0.33; N -0.98 1.71 -0.33; N 1.98 0.00 -0.33; Ta 0.00 0.00 2.67; N -3.15 0.00 -0.32; N 1.58 -2.73 -0.31; N 1.58 2.73 -0.32; Ta -2.59 -1.50 1.14; Ta -2.59 1.50 1.14; Ta 2.60 -1.50 1.14; Ta 0.00 -3.00 1.14; Ta 2.60 1.50 1.14; Ta 0.00 3.00 1.14; Ta 0.00 0.00 -3.29; N -1.02 -1.77 2.60; N -1.02 1.77 2.60; N 2.04 0.00 2.60; Ta -2.59 -1.49 -1.78; Ta -2.59 1.49 -1.78; Ta 2.59 -1.50 -1.78; Ta 0.01 -3.00 -1.78; Ta 2.59 1.50 -1.78", "each Wyckoff site's energy over the lowest, with the quicker settings, eV": [["1a", 0.0], ["2d", 0.72]]}}, "on the N site": {"solution energy, eV": {"against pure N": {"r²SCAN": 7.92, "PBEsol": 7.82, "RPBE": 7.09, "optB86b-vdW": 7.79}, "Ta-rich": {"r²SCAN": 5.22, "PBEsol": 5.13, "RPBE": 5.12, "optB86b-vdW": 5.11}, "N-rich": {"r²SCAN": 7.92, "PBEsol": 7.82, "RPBE": 7.09, "optB86b-vdW": 7.79}}, "agreement": "r²SCAN, PBEsol, RPBE and optB86b-vdW put its value against pure N from 7.09 to 7.92 eV, a spread of 10% of r²SCAN's value.", "in r²SCAN": {"guest's nearest atoms' distances, Å": {"Ta": [2.29, 2.36, 2.36, 2.36, 2.36], "N": [2.85, 2.85, 2.92, 2.92, 2.94, 2.94]}, "guest's Bader charge, e": -0.92, "guest's Bader volume, Å³": 14.8, "guest's moment, μB": 0.0, "relaxation volume, Å³": 14.2, "those distances in the perfect crystal, Å": {"Ta": [2.04, 2.16, 2.16, 2.16, 2.16]}, "guest's distance from the site, Å": 0.1, "largest move of a host atom, Å": 0.35, "strain energy of the fixed cell, eV": 0.07, "atoms around the guest (x y z from it, Å)": "Ta 1.14 -1.98 0.00; Ta 1.08 1.45 1.52; Ta 1.08 1.45 -1.52; Ta -1.80 -0.21 1.52; Ta -1.80 -0.21 -1.52; N 2.62 1.11 0.00; N -2.28 -1.72 0.00; N 0.45 2.89 0.00; N -2.73 1.05 0.00; N -0.07 0.12 -2.94; N -0.07 0.12 2.94; Ta -1.60 2.76 0.00; Ta 0.95 -1.66 -2.88; Ta 0.95 -1.66 2.88"}}, "added, as an interstitial": {"solution energy, eV": {"r²SCAN": 7.95, "PBEsol": 7.73, "RPBE": 7.62, "optB86b-vdW": 7.66}, "agreement": "r²SCAN, PBEsol, RPBE and optB86b-vdW put it from 7.62 to 7.95 eV, a spread of 4% of r²SCAN's value.", "in r²SCAN": {"form": "The guest is on a site of N, 0.15 Å from its centre. An atom of N lies off the sites, 1.99 Å from the guest.", "guest's nearest atoms' distances, Å": {"N": [1.99], "Ta": [2.33, 2.37, 2.39, 2.39, 2.4]}, "guest's Bader charge, e": -0.48, "guest's Bader volume, Å³": 13.3, "guest's moment, μB": 0.0, "relaxation volume, Å³": 19.0, "atoms around the guest (x y z from it, Å)": "N -0.26 -1.54 -1.24; Ta 1.20 -1.99 0.17; Ta -1.86 -0.14 -1.46; Ta 1.11 1.52 -1.48; Ta 1.10 1.46 1.55; Ta -1.79 -0.17 1.58; N -2.32 -1.66 0.12; N 2.64 1.15 0.06; N -0.01 0.23 -2.93; N -2.74 1.10 0.06; N 0.47 2.91 0.06; N -0.04 0.14 2.99; Ta -1.59 2.81 0.05; Ta 1.00 -1.59 -2.86", "strain energy of the fixed cell, eV": 0.12}}}, "compared": {"Ta-rich": {"lowest of these sites": {"r²SCAN": "Ta site", "PBEsol": "Ta site", "RPBE": "Ta site", "optB86b-vdW": "Ta site"}, "each route's highest saddle over the guest on its lowest site, eV": {"as an interstitial": {"r²SCAN": 7.81, "PBEsol": 7.56, "RPBE": 7.52, "optB86b-vdW": 7.51}, "by Ta vacancies": {"r²SCAN": 6.85, "PBEsol": 7.14, "RPBE": 6.02, "optB86b-vdW": 6.87}}, "lowest of these routes": {"r²SCAN": "by Ta vacancies", "PBEsol": "by Ta vacancies", "RPBE": "by Ta vacancies", "optB86b-vdW": "by Ta vacancies"}}, "N-rich": {"lowest of these sites": {"r²SCAN": "Ta site", "PBEsol": "Ta site", "RPBE": "Ta site", "optB86b-vdW": "Ta site"}, "each route's highest saddle over the guest on its lowest site, eV": {"as an interstitial": {"r²SCAN": 10.51, "PBEsol": 10.25, "RPBE": 9.48, "optB86b-vdW": 10.19}, "by Ta vacancies": {"r²SCAN": 4.15, "PBEsol": 4.45, "RPBE": 4.06, "optB86b-vdW": 4.19}}, "lowest of these routes": {"r²SCAN": "by Ta vacancies", "PBEsol": "by Ta vacancies", "RPBE": "by Ta vacancies", "optB86b-vdW": "by Ta vacancies"}}}, "notes_on_the_results": {"doubts": ["The route as an interstitial has doubts, which its own record lists.", "The route by Ta vacancies has doubts, which its own record lists."]}, "run_times": ["r²SCAN relaxation of the perfect supercell, in our DFT code (270 atoms): 568 s on 16 vCPUs (AMD EPYC).", "r²SCAN single points at the full cutoff, on the fine mesh with a search for lower electronic states, and on the coarse mesh, in our DFT code (270 atoms): 63 s on one H200.", "single points in PBEsol, RPBE, optB86b-vdW, in our DFT code (270 atoms): 1,193 s on 8 vCPUs (AMD EPYC).", "relaxations of a reference crystal or molecule in each functional, in our DFT code, 8 runs (1 to 8 atoms): 5 to 84 s each on 8 vCPUs (AMD EPYC, Intel Xeon).", "a search for single sites' forms with the learned potential PET-OMat-S 1.0, which only proposes structures, 2 runs (270 atoms): 286 to 548 s each on 4 vCPUs (AMD EPYC).", "r²SCAN relaxations of one site, in our DFT code, 2 runs (270 atoms): 555 to 926 s each on 8 vCPUs (AMD EPYC).", "r²SCAN single points at the full cutoff, on the fine mesh with a search for lower electronic states, and on the coarse mesh, in our DFT code, 7 runs (270 to 271 atoms): 76 to 171 s each on one H100.", "single points in PBEsol, RPBE, optB86b-vdW, in our DFT code, 3 runs (270 to 271 atoms): 23 to 107 s each on one H100.", "a search for forms and paths with the learned potential PET-OMat-S 1.0, which only proposes structures (271 atoms): 2,888 s on 8 vCPUs (AMD EPYC).", "a stretch of the search for the lowest path, which is many r²SCAN relaxations and elastic bands, in our DFT code (271 atoms): 2,084 s on one H100."]}